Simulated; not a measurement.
{"formula": "Er3Al5O12", "space_group": "Ia-3d", "property": "relaxed structure and ground state", "method": {"name": "r²SCAN", "program": "VASP 6.6.1", "in_general": "The crystal is relaxed with density functional theory in VASP, a plane-wave PAW code, using r²SCAN, a meta-GGA functional, with spin. DFT starts from a learned potential's guess (PET-MAD or PET-OMat) where that lies near the starting structure, and from the starting structure too where the guess goes far. A few collinear magnetic orders are tried wherever a moment survives, and the relaxation keeps the starting symmetry unless such an order lowers it. All this is at 0 K, for perfectly ordered crystals, without zero-point energy, spin–orbit coupling, a Hubbard U or long-range dispersion forces. VASP gives the energies, forces and stresses, and our own optimiser moves the atoms and the cell, with the stress corrected for the finite cutoff.", "caveats": ["Holding 4f in the core leaves false steps in formation energy. Beyond La's own error against measurement, our sesquioxides in plain r²SCAN are bound too weakly by 0.4 eV for each Pr, 0.2 for Nd and 0.1 for Sm, Gd or Lu, and too strongly by 0.1 for Tb to Er and 0.25 for Tm.", "The steps are smaller in halides and alloys. The energy above competing phases mostly cancels these steps. A frozen 4f shell overstates the lanthanides' contraction. In our r²SCAN tests against measured cells, insulators' volumes were typically 2% too large with Pr or Nd and 1 to 2% too small with Dy to Tm, against 0.5% too large with Y, La or Lu.", "Our PAW files hold the 4f electrons of Er in the core, as those of a trivalent ion, so its 4f moments and levels are left out unless a method treats that shell by name."]}, "notes": ["Er is calculated as trivalent, with its 4f electrons held in the core, so their moment and levels are left out.", "Holding 4f in the core leaves false steps in formation energy. Beyond La's own error against measurement, our sesquioxides in plain r²SCAN are bound too weakly by 0.4 eV for each Pr, 0.2 for Nd and 0.1 for Sm, Gd or Lu, and too strongly by 0.1 for Tb to Er and 0.25 for Tm. The steps are smaller in halides and alloys. The energy above competing phases mostly cancels these steps. A frozen 4f shell overstates the lanthanides' contraction. In our r²SCAN tests against measured cells, insulators' volumes were typically 2% too large with Pr or Nd and 1 to 2% too small with Dy to Tm, against 0.5% too large with Y, La or Lu."], "structure": {"cell": {"a": 11.934}, "sites": [["Er", "24c", 0.125, 0, 0.25], ["Al", "16a", 0, 0, 0], ["Al", "24d", 0.375, 0, 0.25], ["O", "96h", 0.03, 0.0515, 0.6493]], "relaxed_in": "r²SCAN", "starting_structure": "a measured one from the Crystallography Open Database", "before_relaxation": {"space_group": "Ia-3d", "cell": {"a": 11.983}, "sites": [["Er", "24c", 0.125, 0, 0.25], ["Al", "16a", 0, 0, 0], ["Al", "24d", 0.375, 0, 0.25], ["O", "96h", 0.0303, 0.051, 0.649]]}}, "values": {"volume_Å3_per_atom": 10.62, "density_g_per_cm3": 6.48, "band_gap_eV": 5.33, "least_direct_gap_eV": 5.33, "magnetic_order_without_4f_moments": "none"}, "measured": ["Measured at 295 K: a = 11.983 Å (Dobrzycki et al., Inorganic Chemistry, 2004; COD 4312132). The relaxed volume is 1.2% smaller. In the measured cell, the relaxed fractional coordinates put every atom within 0.01 Å of its measured place."], "notes_on_the_results": {"notes": ["Relaxed Er₃Al₅O₁₂: space group Ia-3d, 80 atoms in the primitive cell, 10.62 Å³ per atom, 6.48 g/cm³", "Neighbours: Er has 8 O (4 at 2.29 and 4 at 2.41 Å). Al1 has 6 O at 1.92 Å [AlO₆ octahedron, angles 86 to 94°]. Al2 has 4 O at 1.76 Å [AlO₄ tetrahedron, angles 100 to 114°]. O has 2 Al at 1.76 and 1.92 Å (130° apart) and 2 Er at 2.29 and 2.41 Å. The shortest Er–Al distance is 2.98 Å, Al–Al 3.34 Å and Er–Er 3.65 Å.", "Formation energy: −3.617 eV per atom, from hcp Er (space group P6_3/mmc; taken without spin, though weak 5d moments would lower it by about 20 meV per atom), fcc Al (space group Fm-3m) and O₂ molecules.", "Magnetism: no moments survive from a start with parallel spins. Er's 4f moment is left out, since its 4f electrons are held in the core.", "Band gap (r²SCAN): 5.33 eV, direct, at Γ."]}, "run_times": {"this_calculation": ["The learned potential PET-OMat, first guess at the structure, which DFT may not use (80 atoms): 11 s on 4 vCPUs (Intel Xeon).", "VASP, r²SCAN single point (80 atoms, 2×2×2 k-mesh, spin-polarised, light settings): 52 min on 4 vCPUs (Intel Xeon).", "VASP, r²SCAN single point (80 atoms, 3×3×3 k-mesh): 16 min on 16 vCPUs (AMD EPYC).", "The learned potential PET-OMat, finite-difference Hessian to precondition DFT's relaxation (80 atoms): 11 s on 4 vCPUs (AMD EPYC).", "VASP, r²SCAN relaxation (80 atoms, 2×2×2 k-mesh, 5 steps): 66 min on 16 vCPUs (AMD EPYC).", "VASP, r²SCAN single point with band energies (80 atoms, 3×3×3 k-mesh, bands at 10 k-points): 26 min on 16 vCPUs (Intel Xeon).", "Together these used 32 vCPU-hours."]}}